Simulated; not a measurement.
{"formula": "Au2GaAl6", "space_group": "Immm", "property": "electric field gradients and quadrupole couplings", "method": {"name": "r²SCAN", "program": "dft", "known_error": "These runs use's own PAW data, which differ from the ground state's."}, "notes": ["The gradients are for atoms at rest. Vzz is the tensor's principal value of largest size. A coupling is the size of eQVzz/h, for the isotope's tabulated quadrupole moment Q (Stone, IAEA, INDC(NDS)-0833, 2021). A site's number counts its element's sites in the structure's order.", "Spin–orbit coupling is left out, which can move the gradients at and beside Au. In our tests it moved some heavy elements' by next to nothing, and Bi's in Bi₂Se₃ by over half."], "caution": "Some of these results are doubtful; see the notes after them.", "values": {"sites": {"Au": {"Vzz_1e21_V_per_m2": -1.68, "asymmetry": 0.54, "Vzz_axis": "along a", "isotope": "197Au", "quadrupole_coupling_size_MHz": 22.2, "highest_NQR_line_MHz": 11.6}, "Ga": {"Vzz_1e21_V_per_m2": 2.09, "asymmetry": 0.0, "isotope": "69Ga", "quadrupole_coupling_size_MHz": 8.64, "highest_NQR_line_MHz": 4.32}, "Al1": {"Vzz_1e21_V_per_m2": 1.47, "asymmetry": 0.89, "isotope": "27Al", "quadrupole_coupling_size_MHz": 5.19, "highest_NQR_line_MHz": 1.4}, "Al2": {"Vzz_1e21_V_per_m2": 1.27, "asymmetry": 0.09, "isotope": "27Al", "quadrupole_coupling_size_MHz": 4.51, "highest_NQR_line_MHz": 1.35}}}, "structure": {"cell": {"a": 4.278, "b": 5.952, "c": 12.777}, "sites": [["Au", "4i", 0, 0, 0.3343], ["Ga", "2a", 0, 0, 0], ["Al", "4h", 0, 0.2476, 0.5], ["Al", "8l", 0, 0.2516, 0.169]], "relaxed_in": "r²SCAN", "starting_structure": "a guess, made by putting other elements into another crystal's structure, and relaxing or resizing it with learned potentials"}, "ground_state": {"method": "r²SCAN", "program": "dft", "energy_above_hull_meV_per_atom": 0, "magnetic_order": "none"}, "notes_on_the_results": {"notes": ["At Au, a coarser mesh of k-points changes the gradient by 16%.", "By Löwdin's projections in the DFT code, Au's d orbitals hold 9.47 electrons, and dxy + dx²−y² − (dxz + dyz)/2 − dz² is 0.00, with z along the axis of Vzz. These counts move charge from anions to cations, so they compare only between sites with like neighbours, and to about 0.03 electron. A positive imbalance makes Vzz more positive, but uneven p orbitals, which aren't counted, often outweigh it.", "The gradient at Au is less sure than the known error says. Those of linear gold(I) were 11 to 38% too small, and those of square-planar gold(III) up to 1.9 mm/s off, most of all where the measured one is near zero.", "At Ga, Al1 and Al2, a coarser mesh of k-points may change the gradient by up to a quarter, or by 0.04 × 10²¹ V/m² where it is small.", "Where the asymmetry is near 1, Vzz's sign and axis say little."]}, "run_times": {"this_property": ["r²SCAN single point with electric field gradients (9 atoms, 2,560 k-points): 34 s on 4 vCPUs (Intel Xeon).", "r²SCAN single point with electric field gradients on a coarser k-mesh as a check (9 atoms, 1,125 k-points): 60 s on 4 vCPUs (Intel Xeon).", "r²SCAN single point (9 atoms, 540 k-points): 21 s on 4 vCPUs (AMD EPYC).", "Together these used 7.7 vCPU-minutes."]}}